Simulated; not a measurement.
{"material": "amorphous SiO₂/largely crystalline HfO₂ with an oxide layer of 50% Ga and 50% Lu", "family": "dipole layers between amorphous silica and largely crystalline hafnia", "design": {"dopant": "Ga", "codopant": "Lu", "share": 50}, "added_cations_1e14_per_cm2": {"Ga": 3.63, "Lu": 3.63}, "method": "Learned potentials made this structure. NEP89 quenched the two films, and PET-MAD relaxed them, and then, with every mass set to 25 u, melted the middle of the stack at 5000 K, held it at 3200 K for 4.5 ps, cooled it to 1400 K in 9 ps and then to 100 K, and relaxed it. r²SCAN at 500 eV (PAW, Γ point, dipole correction) then relaxed it for up to 12 steps, towards 0.12 eV/Å. Atoms tagged 0 stayed where the potentials put them, and those tagged 2 moved as one body. The undoped stacks' and crystalline oxides' values were calculated beforehand in the DFT code, with the same PAW files. A threshold shift is the vacuum step of a blank, which is the same stack with a layer of HfO₂, less this stack's.", "check_against_measurements": "This method missed its check: for six elements, differences between mean shifts were 0.32 V off, where 0.25 was allowed and predicting no change gives 0.44. That supports a large change's direction, and not its size. The other quantities are unchecked. No measured shift was compared for Ga. No measured shift was compared for Lu.", "limits": "There is no silicon channel, gate metal or fixed charge, and the layer was put at the interface by hand. The potentials have no explicit long-range electrostatics. PET-MAD's energies favour large dipoles more than r²SCAN's do, so it probably exaggerates differences between layers. The slab's free faces can set its gap. The melt's height is fixed by an assumed volume for each oxide, which the added thickness mostly repeats.", "note": "This is one small glass. Its step scatters from glass to glass by 0.6 to 1.2 V, depending on the layer, so only the mean of many is a prediction. A state's shares are as the DFT code divides it among the atoms, and another division would give other shares.", "zero_of_the_shifts": "The blank only adds HfO₂ to HfO₂, which should shift nothing, yet its vacuum step lies 0.26 ± 0.05 V from that of the stack with no layer, for an unknown cause. So the zero of these shifts is unsure by about that much, and those from the blank were mostly more negative than the measured ones.", "threshold_shift_of_all_cells_V": {"mean": 0.022, "standard_error": 0.071, "cells": 127, "mean_from_the_stack_with_no_layer": 0.288}, "r2SCAN": {"vacuum_step_hafnia_less_silica_eV": -1.362, "slab_gap_eV": 3.656, "highest_filled_state_shares": {"O": 0.9, "Si": 0.01, "Hf": 0.0, "Lu": 0.06, "Ga": 0.03}, "lowest_empty_state_shares": {"O": 0.42, "Si": 0.0, "Hf": 0.56, "Lu": 0.01, "Ga": 0.0}, "threshold_shift_V": 0.085, "largest_force_left_eV_per_angstrom": 0.088, "dopants": {"Ga": {"effective_coordination_number": 3.81, "oxygen_bond_angstrom": 1.836, "share_of_its_oxygens_on_Si": 0.29, "share_of_its_oxygens_on_Hf": 0.64}, "Lu": {"effective_coordination_number": 4.19, "oxygen_bond_angstrom": 2.139, "share_of_its_oxygens_on_Si": 0.5, "share_of_its_oxygens_on_Hf": 0.38}}, "Si_O_Si_bridges": 43, "oxygens_on_one_Si": 10, "O_O_bonds": 0}, "structure_from_the_learned_potentials": {"cell_angstrom": [10.5, 10.5, 29.0], "elements": "O O O O O O Si O Si Si Si O O O O O Si Si Si O O O O O O Si Si Si O O O Si O O O O Si O O O O Si O O O O Si Si O O Si Si O O Si O O O O O Si Si Si Si O O O Si O O O Si O O Hf O O Hf Hf Hf O O O Hf O O O O Hf O O O Hf O O Hf O O O O Hf O Hf O O Hf O O O O O O Hf Hf Hf O Hf Hf O O O Hf Hf O Hf O O O Hf O Hf O O O O O O O O Hf Hf O O Hf O Lu O Ga O O O O Ga O O Ga Ga Lu O O Lu O Lu O", "tags": "01000110010010111010110110011101111010000110111101110000110000011010101022221112112112212212212122211122122221112211111112221112121121212122221111111111111111111111", "positions_angstrom": [[2.609, 7.785, 8.425], [0.223, 6.608, 12.43], [5.663, 5.964, 8.642], [4.306, 8.141, 6.477], [8.296, 1.01, 6.314], [5.739, 8.375, 11.466], [9.231, 9.828, 12.403], [8.242, 5.737, 7.637], [5.286, 4.387, 8.576], [1.358, 5.799, 11.438], [10.488, 8.053, 6.591], [6.395, 3.799, 7.567], [5.5, 9.165, 14.843], [2.153, 3.563, 5.857], [5.287, 3.671, 10.033], [1.146, 9.643, 9.737], [5.531, 3.218, 14.074], [8.825, 5.439, 6.151], [1.286, 8.106, 9.244], [3.838, 4.085, 7.914], [5.164, 1.022, 10.521], [4.244, 2.826, 15.01], [0.274, 1.742, 6.147], [9.351, 2.821, 12.716], [3.592, 7.871, 19.597], [6.728, 1.001, 6.644], [0.624, 3.317, 6.391], [1.067, 7.986, 13.095], [7.638, 7.115, 9.913], [9.76, 0.207, 11.131], [6.477, 1.127, 8.272], [5.897, 0.129, 9.382], [4.203, 6.908, 14.088], [7.192, 9.807, 9.925], [7.33, 2.323, 11.066], [6.797, 8.0, 7.661], [0.459, 3.357, 9.553], [1.538, 8.068, 6.073], [9.853, 0.628, 8.341], [2.889, 5.972, 6.402], [6.051, 10.086, 6.22], [2.721, 6.157, 14.139], [1.009, 1.845, 9.868], [4.785, 4.361, 5.497], [2.401, 8.381, 12.378], [1.147, 4.436, 10.602], [5.729, 2.47, 11.036], [0.16, 0.445, 9.767], [9.567, 6.902, 5.853], [9.414, 3.354, 10.01], [5.719, 6.379, 14.507], [7.157, 8.425, 10.776], [9.976, 4.324, 5.821], [4.895, 9.647, 8.542], [7.15, 6.618, 8.454], [6.222, 2.207, 5.66], [3.653, 0.419, 16.174], [2.485, 5.583, 12.598], [7.487, 4.775, 5.388], [0.604, 3.731, 7.945], [3.409, 4.463, 6.38], [5.507, 8.925, 7.223], [6.265, 3.812, 5.946], [8.549, 3.339, 11.393], [6.189, 6.41, 16.065], [0.049, 7.833, 8.243], [10.154, 10.274, 17.078], [2.859, 7.511, 6.842], [1.398, 6.962, 10.35], [9.984, 9.557, 6.242], [8.467, 8.461, 11.811], [9.77, 0.587, 6.734], [8.797, 3.662, 21.598], [1.804, 8.913, 21.605], [7.047, 10.326, 22.083], [3.547, 1.267, 23.612], [0.144, 2.77, 18.487], [1.76, 3.744, 19.292], [3.141, 6.505, 18.198], [5.299, 2.414, 23.186], [2.62, 5.026, 15.218], [6.874, 2.582, 14.812], [3.552, 8.958, 23.563], [8.776, 10.402, 18.824], [1.383, 1.614, 15.017], [1.8, 6.191, 21.795], [7.05, 6.517, 23.607], [7.117, 4.756, 19.934], [7.049, 5.076, 22.082], [1.8, 3.663, 21.601], [8.719, 4.905, 14.701], [5.302, 3.66, 21.599], [3.548, 10.326, 22.087], [0.018, 4.808, 20.04], [8.799, 8.911, 21.601], [8.357, 7.022, 19.669], [0.05, 6.517, 23.61], [5.297, 0.939, 21.798], [7.049, 1.268, 23.608], [8.233, 1.891, 18.78], [0.64, 1.532, 16.799], [3.552, 5.105, 19.946], [8.798, 2.414, 23.183], [3.55, 3.708, 23.557], [3.667, 10.35, 19.974], [1.801, 7.662, 23.187], [1.799, 0.94, 21.797], [0.048, 1.268, 23.61], [3.551, 6.515, 23.608], [3.566, 2.604, 19.595], [7.581, 0.033, 16.928], [5.092, 9.896, 17.883], [0.049, 10.328, 22.086], [3.549, 5.076, 22.082], [5.357, 8.882, 19.545], [1.339, 7.754, 18.404], [5.124, 3.9, 19.326], [8.025, 5.753, 16.382], [9.01, 5.852, 18.219], [3.552, 7.713, 16.708], [5.26, 2.765, 12.557], [5.3, 7.663, 23.183], [1.799, 2.414, 23.185], [0.048, 8.959, 23.561], [3.794, 1.073, 18.191], [4.47, 4.844, 17.606], [7.764, 3.965, 17.347], [8.799, 0.938, 21.795], [1.87, 9.3, 19.515], [5.297, 8.911, 21.599], [7.29, 2.013, 16.908], [7.092, 10.039, 19.939], [5.3, 6.188, 21.793], [0.011, 10.18, 19.963], [7.046, 8.959, 23.558], [1.767, 5.117, 17.914], [7.049, 3.71, 23.56], [5.53, 2.328, 17.947], [0.046, 3.71, 23.557], [0.049, 5.078, 22.083], [8.8, 7.663, 23.186], [8.8, 6.19, 21.796], [9.04, 8.403, 18.499], [8.917, 3.824, 19.173], [6.537, 7.316, 19.216], [4.367, 9.02, 12.893], [5.697, 4.817, 14.069], [3.405, 3.911, 16.374], [9.283, 2.196, 15.96], [1.528, 7.29, 14.532], [8.275, 10.421, 13.531], [6.88, 7.174, 13.732], [4.397, 9.239, 16.272], [8.009, 4.821, 11.692], [8.866, 7.54, 15.734], [8.799, 3.024, 14.409], [3.098, 1.227, 14.602], [8.594, 6.27, 12.937], [3.731, 0.405, 13.203], [2.496, 2.629, 17.326], [0.013, 8.239, 16.867], [1.915, 0.265, 18.137], [7.558, 9.262, 15.141], [10.454, 9.122, 13.271]]}, "structure_after_r2SCAN": {"cell_angstrom": [10.5, 10.5, 29.0], "elements": "O O O O O O Si O Si Si Si O O O O O Si Si Si O O O O O O Si Si Si O O O Si O O O O Si O O O O Si O O O O Si Si O O Si Si O O Si O O O O O Si Si Si Si O O O Si O O O Si O O Hf O O Hf Hf Hf O O O Hf O O O O Hf O O O Hf O O Hf O O O O Hf O Hf O O Hf O O O O O O Hf Hf Hf O Hf Hf O O O Hf Hf O Hf O O O Hf O Hf O O O O O O O O Hf Hf O O Hf O Lu O Ga O O O O Ga O O Ga Ga Lu O O Lu O Lu O", "tags": "01000110010010111010110110011101111010000110111101110000110000011010101022221112112112212212212122211122122221112211111112221112121121212122221111111111111111111111", "positions_angstrom": [[2.609, 7.785, 8.425], [0.11, 6.64, 12.352], [5.663, 5.964, 8.642], [4.306, 8.141, 6.477], [8.296, 1.01, 6.314], [5.669, 8.395, 11.328], [9.157, 9.87, 12.369], [8.242, 5.737, 7.637], [5.286, 4.387, 8.576], [1.25, 5.796, 11.395], [10.488, 8.053, 6.591], [6.395, 3.799, 7.567], [5.366, 9.201, 14.649], [2.153, 3.563, 5.857], [5.274, 3.661, 10.01], [1.151, 9.647, 9.731], [5.404, 3.222, 13.986], [8.825, 5.439, 6.151], [1.283, 8.112, 9.236], [3.838, 4.085, 7.914], [5.119, 0.995, 10.492], [4.102, 2.805, 14.877], [0.274, 1.742, 6.147], [9.332, 2.795, 12.607], [3.476, 7.814, 19.36], [6.728, 1.001, 6.644], [0.624, 3.317, 6.391], [0.947, 8.004, 13.021], [7.646, 7.119, 9.911], [9.727, 0.202, 11.095], [6.477, 1.127, 8.272], [5.897, 0.124, 9.372], [4.082, 6.932, 13.96], [7.212, 9.824, 9.894], [7.27, 2.262, 11.053], [6.797, 8.0, 7.661], [0.398, 3.33, 9.531], [1.538, 8.068, 6.073], [9.853, 0.628, 8.341], [2.889, 5.972, 6.402], [6.051, 10.086, 6.22], [2.609, 6.19, 14.069], [0.997, 1.845, 9.875], [4.785, 4.361, 5.497], [2.279, 8.39, 12.304], [1.011, 4.425, 10.598], [5.677, 2.444, 10.998], [0.157, 0.445, 9.76], [9.567, 6.902, 5.853], [9.333, 3.274, 9.908], [5.584, 6.404, 14.4], [7.126, 8.44, 10.732], [9.976, 4.324, 5.821], [4.895, 9.647, 8.542], [7.15, 6.618, 8.454], [6.222, 2.207, 5.66], [3.447, 0.376, 15.957], [2.364, 5.583, 12.551], [7.487, 4.775, 5.388], [0.604, 3.731, 7.945], [3.409, 4.463, 6.38], [5.507, 8.925, 7.223], [6.265, 3.812, 5.946], [8.492, 3.293, 11.304], [6.088, 6.527, 15.946], [0.049, 7.833, 8.243], [10.034, 10.213, 16.822], [2.859, 7.511, 6.842], [1.363, 6.937, 10.304], [9.984, 9.557, 6.242], [8.392, 8.49, 11.812], [9.77, 0.587, 6.734], [8.657, 3.598, 21.37], [1.664, 8.849, 21.377], [6.908, 10.263, 21.855], [3.408, 1.203, 23.384], [0.005, 2.707, 18.296], [1.615, 3.684, 19.094], [2.993, 6.456, 17.979], [5.159, 2.35, 22.958], [2.489, 5.054, 15.132], [6.752, 2.552, 14.664], [3.413, 8.894, 23.335], [8.647, 10.332, 18.589], [1.22, 1.662, 14.81], [1.661, 6.127, 21.567], [6.91, 6.454, 23.379], [6.966, 4.676, 19.721], [6.909, 5.013, 21.854], [1.66, 3.599, 21.373], [8.591, 4.843, 14.563], [5.162, 3.596, 21.371], [3.409, 10.262, 21.859], [-0.129, 4.763, 19.821], [8.659, 8.847, 21.373], [8.272, 6.995, 19.458], [-0.089, 6.453, 23.382], [5.158, 0.876, 21.57], [6.91, 1.204, 23.38], [8.105, 1.828, 18.57], [0.507, 1.492, 16.602], [3.415, 5.05, 19.727], [8.658, 2.35, 22.955], [3.411, 3.645, 23.329], [3.533, 10.292, 19.753], [1.662, 7.598, 22.959], [1.66, 0.877, 21.569], [-0.091, 1.205, 23.382], [3.411, 6.452, 23.38], [3.43, 2.546, 19.393], [7.441, -0.038, 16.743], [4.945, 9.851, 17.662], [-0.09, 10.264, 21.858], [3.41, 5.013, 21.853], [5.237, 8.824, 19.318], [1.193, 7.696, 18.202], [4.99, 3.839, 19.118], [7.883, 5.707, 16.228], [8.877, 5.793, 18.017], [3.382, 7.686, 16.491], [5.144, 2.797, 12.472], [5.16, 7.599, 22.955], [1.66, 2.35, 22.957], [-0.091, 8.895, 23.333], [3.647, 1.023, 17.989], [4.362, 4.813, 17.402], [7.584, 3.919, 17.156], [8.659, 0.874, 21.567], [1.734, 9.247, 19.292], [5.158, 8.847, 21.37], [7.146, 1.952, 16.732], [6.96, 9.984, 19.712], [5.16, 6.125, 21.565], [-0.124, 10.116, 19.738], [6.907, 8.896, 23.33], [1.625, 5.057, 17.724], [6.91, 3.647, 23.331], [5.387, 2.268, 17.745], [-0.093, 3.646, 23.328], [-0.091, 5.014, 21.855], [8.66, 7.599, 22.958], [8.66, 6.126, 21.568], [8.926, 8.343, 18.24], [8.771, 3.761, 18.97], [6.446, 7.269, 19.024], [4.256, 9.07, 12.721], [5.563, 4.821, 14.058], [3.262, 3.875, 16.224], [9.148, 2.161, 15.828], [1.4, 7.314, 14.462], [8.186, 10.481, 13.47], [6.735, 7.152, 13.57], [4.229, 9.215, 16.059], [7.95, 4.776, 11.588], [8.781, 7.457, 15.499], [8.696, 2.969, 14.269], [2.927, 1.246, 14.399], [8.48, 6.245, 12.85], [3.574, 0.451, 12.991], [2.351, 2.583, 17.144], [-0.048, 8.193, 16.588], [1.767, 0.214, 17.935], [7.431, 9.183, 14.97], [10.367, 9.157, 13.254]]}, "run_times": ["melt and quench of 2 cells with the learned potential PET-MAD, 64 runs (164 atoms): 2,019 to 6,539 s each on 4 vCPUs (AMD EPYC, Intel Xeon).", "r²SCAN relaxation, 128 runs (164 atoms): 152 to 1,283 s each on 16 vCPUs (AMD EPYC, Intel Xeon).", "HSE06 single point, 3 runs (164 atoms): 629 to 732 s each on 16 vCPUs (AMD EPYC)."]}